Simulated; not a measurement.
{"formula": "Sr2HfO4", "space_group": "I4/mmm", "property": "point defect", "of": {"defect": "Al on Hf's site"}, "method": {"name": "HSE06 supercell at one k-point, with the atoms held where r²SCAN left them after a search in PBEsol, and corrected for its size", "program": "VASP 6.6.1, with our DFT code for the band gap and the permittivities, and pydefect 0.10.1 for the correction", "known_error": "Only two deep acceptors' levels were checked, which were 0.06 and 0.13 eV deeper than measured; it binds localised holes less deeply than our study in r²SCAN, by up to 2 eV in the widest gaps."}, "notes": ["Charges from +3 to −1 were calculated, in a supercell of 63 atoms whose images lie 10.8 Å apart. There, at one mean-value k-point, away from Γ, VASP relaxed 16 defect structures with PBEsol, and then, with r²SCAN, the best at each charge that the defect held. A relaxation stops, often at its first step in the second functional, once it is predicted to gain under 4 meV more in the first or 8 meV in the second, and that gain is counted. One that runs out of steps may have up to 50 meV left. The size correction (after Kumagai and Oba) uses a static permittivity of 16 to 92 by axis.", "VASP then ran HSE06 on four of the defect's structures and on the perfect cell, with the atoms held. Those are the states that were stable in r²SCAN or might become so, and the hybrid hasn't tested any other charge. The valence-band top is the perfect cell's highest level, moved by r²SCAN's step from its k-point to the true top, and the gap of 5.3 eV is HSE06's by our DFT code. These values leave out spin–orbit coupling, which hardly changes the ground state's gap.", "This Al has no valence electron left to give once the defect's charge is −1, so at +1 the further holes are on the host's atoms. Only the nearest neighbours are listed, so longer bonds may be left out.", "The remaining notes are on the crystal's structure and ground state.", "The gap in r²SCAN is typically 20 to 30% too narrow, by our tests."], "caution": "Some of these results are doubtful; see the notes after them.", "structure": {"cell": {"a": 4.09, "c": 12.745}, "sites": [["Sr", "4e", 0, 0, 0.3526], ["Hf", "2a", 0, 0, 0], ["O", "4c", 0, 0.5, 0], ["O", "4e", 0, 0, 0.1643]], "relaxed_in": "r²SCAN", "starting_structure": "a calculated one from the Materials Project"}, "values": {"host_band_gap_eV": 5.27, "stable_charges": [1, 0, -1], "further_charges_may_be_stable": true, "transition_levels": [{"charges": "+1/0", "above_valence_band_eV": 0.25, "below_conduction_band_eV": 5.01}, {"charges": "0/-1", "above_valence_band_eV": 0.8, "below_conduction_band_eV": 4.47}]}, "ground_state": {"method": "r²SCAN", "program": "our DFT code", "energy_above_hull_meV_per_atom": 25, "magnetic_order": "none"}, "notes_on_the_results": {"notes": ["The perfect crystal gains by a distortion that a defect or a carrier set off in another calculation, so it is probably unstable at 0 K, and these numbers are for the undistorted form.", "As the Fermi level rises through the gap, the defect's charge goes from +1 to 0, then −1. (+1/0) lies 0.25 eV above the valence-band top and 5.01 eV below the conduction-band bottom. (0/−1) lies 0.80 eV above the valence-band top and 4.47 eV below the conduction-band bottom.", "Counting from the valence-band top, the study from r²SCAN's energies, in the same gap, has (0/−1) at 1.17 eV. That study's energy at a charge of 0 isn't plain r²SCAN's, whose self-interaction tends to spread a carrier. The trapped hole's energy is taken from its orbital, as calculated in the same structure without that carrier.", "At a charge of −1, it has 6 O at 1.97 Å, where Hf had 6 O at 2.05 to 2.09 Å. At a charge of 0, with one unpaired electron and 90% of the atoms' spin on two O, it has 6 O at 1.91 to 1.98 Å, where Hf had 6 O at 2.05 to 2.09 Å. At a charge of +1, it has 6 O at 1.84 to 1.96 Å, where Hf had 6 O at 2.05 to 2.09 Å, and lies 0.3 Å off the site, and 2 O atoms have moved 0.6 to 0.7 Å off their sites, and two O have formed a bond of 1.55 Å.", "At a charge of +1, HSE06 leaves a force of 0.8 eV/Å, net of any in the perfect cell, on an atom, so that state might gain up to some tenths of an eV by relaxing. With self-interaction taken out, the study in r²SCAN traps a hole 1.17 eV from the valence-band top, at a charge of 0. Methods can differ by half an eV or more on such a carrier, even on one structure.", "No starting structure put a second hole into the first one's distortion, so a state with two may lie lower than any here, which would deepen its level or add one.", "In the study in r²SCAN, the last hole at a charge of +1 is bound hardly more deeply, if at all, than one that traps itself in the perfect crystal, which gains 0.80 eV with its self-interaction avoided. So it may belong or pass to the host, and that charge may not be stable. HSE06 often makes so wide a gap too narrow, by a few tenths of an eV or, in the widest, by over 2 eV, so levels may lie further from one edge or both than is given, and one just inside the true gap may be missed.", "The remaining notes are on the crystal's structure and ground state.", "Another structure of this formula, one from the Materials Project in space group P4_2/ncm, lies 13 meV per atom below the crystal."]}, "run_times": {"this_property": ["Our DFT code, r²SCAN single point (7 atoms, 100 k-points): 8 s on 4 vCPUs (AMD EPYC).", "Our DFT code, HSE06 single point with band energies (7 atoms, 75 k-points, bands at 3 k-points): 24 s on 16 vCPUs (AMD EPYC).", "Our DFT code, r²SCAN single point with band energies (7 atoms, 243 k-points, bands at 4 k-points): 8 s on 4 vCPUs (AMD EPYC).", "Our DFT code, r²SCAN DFPT Γ-point phonons, permittivity and Born charges with their ground state (7 atoms, 100 k-points, further k-points of its own for the field's response): 38 s on 4 vCPUs (AMD EPYC).", "pydefect, finite-size charge corrections, 23 runs: 2 to 3 s each on 4 vCPUs (AMD EPYC), summing to 58 s.", "Its runs, timed or not, include those on the perfect crystal, and the semilocal search for the defect's structures."]}}